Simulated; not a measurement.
{"formula": "SiC", "crystal": "3C-SiC", "space_group": "F-43m", "property": "how much a point defect lowers the lattice thermal conductivity", "of": {"defect": "Cu on C's site", "site": "4c (0.25, 0.25, 0.25)", "charge": 3, "unpaired_electrons": 0, "guest's_distance_from_that_site_in_r²SCAN_Å": 1.34, "masses_amu": {"Cu": 63.5, "C": 12.0}, "1e20_per_cm3_as_percent_of_the_atoms": 0.1}, "series": ["Defects on C's site in 3C-SiC, at a charge of +3, as scatterers of heat", "Cu on C's site in 3C-SiC, at each charge, as a scatterer of heat", "Cu on C's site in different crystals, at a charge of +3, as a scatterer of heat"], "method": {"programs": "VASP 6.6.1 for the forces, phono3py 4.13 for three-phonon scattering and the Boltzmann equation, FourPhonon 1.3 for four-phonon scattering, and our own scripts for the sum over the three lowest branches, isotope scattering (by Tamura's formula), relaxations, force constants and T-matrix", "steps": ["The defect's spin and starting structure were taken from a separate search of ours in VASP, among several structures. By that search's energies in r²SCAN, set against HSE06's band edges, this is its stable charge for Fermi levels from 0 to 1.02 eV above the valence-band top, in a gap of 2.23 eV.", "It was relaxed in r²SCAN in supercells of 64 and 216 sites, and from r²SCAN's structure in HSE06 and in PBEsol in 64, each at that method's own lattice constants, in a uniform background charge. Since one k-point can distort a defect in the small supercell, r²SCAN relaxed it there with 4 symmetric ones, and the force that one alone then leaves was taken out of the other two methods' relaxations. Its distances and stretching constants are given for the large supercell in r²SCAN, and for the small one in the other two.", "In each of those, force constants were calculated for the guest and its first neighbours, and for any far-moved or spin-bearing atoms and their neighbours, by moves of ±0.02 Å, with symmetry used for equivalent atoms. In r²SCAN's small supercell that was done for the nearest 20 atoms, out to about the second neighbours, and every method takes the outer ones' part from there. HSE06 and PBEsol take the change from the small supercell to the large one from r²SCAN. Further out, to about 8 Å, the change in the force constants comes from the defect's strain and the pure crystal's third-order constants.", "Each phonon's rate of scattering is the T-matrix's, which holds to all orders for one defect in an endless crystal (after Mingo and others, 2010). It's averaged over the defect's orientations, multiplied by the concentration, and added to the phonon's other rates. A rate that is given for a frequency is a weighted mean over the phonons within about 12% of it, each scaled to it as the fourth power (or within about 20% and as the square, for the pure crystal's). So near a sharp resonance it can be far from the rate at that very frequency. Mass and bonds interfere, so their separate parts don't add up to the whole. A resonance here is a frequency at which one scattering channel's phase shift rises through an odd multiple of π/2, where that channel scatters as strongly as it can. It may be sharp or very broad, and is counted only if the shift goes on by at least 0.1π before it falls back. The shifts are found with the crystal's spectrum smoothed over about 0.2% of its highest frequency, so a resonance that needs a sharper feature of that spectrum, such as a flat band's edge, isn't counted. In 200 tests on coarser grids of frequencies and wavevectors, 96% gave the same result within 3%. In the others the lowest resonance moved by up to 60%, or was found on only one grid.", "The pure crystal was relaxed in each method, at 0 K and with no thermal expansion. HSE06's was relaxed in r²SCAN with the hybrid's change in the forces and stress added, as found in a supercell of 64 atoms.", "Its harmonic force constants come from moving each atom by ±0.02 Å, in r²SCAN in a supercell of 216 atoms. HSE06's and PBEsol's are those, plus the method's own difference from r²SCAN in 64 atoms. Each supercell has one k-point, away from Γ, and a cutoff of 420 eV. The dipoles' long-range part has VASP's Born charges in PBEsol, and the electronic permittivity in r²SCAN from our DFT code. It's multiplied by 1.02 in HSE06 and 0.92 in PBEsol, as fitted to their distant force constants.", "Its third- and fourth-order constants were fitted to the forces in small, randomly shaken supercells, in r²SCAN and in PBEsol. HSE06 has no fit of its own. It takes r²SCAN's, with the third order multiplied by 1.02, the ratio of the two methods' cubic forces in one shaken supercell.", "The conductivity is the lattice's alone, with three-phonon, four-phonon and natural isotope scattering, and is a mean over directions unless one is named. Relaxation times were summed over a mesh of 29,791 wavevectors, except in the three lowest branches, which our own script summed over 6,000 distinct ones that crowd towards Γ. There the three- and four-phonon rates are interpolated, with the three-phonon ones near Γ calculated on meshes two and four times as fine. For longer waves than were calculated, both are taken to fall as the square of the frequency. What the full solution of the Boltzmann equation adds to the relaxation times' result was taken from a mesh of 9,261 wavevectors, and the tunnelling between branches was added."], "known_error": "This method missed our pass mark against measurements at 300 K. For 11 impurities that give few free carriers, r²SCAN's added thermal resistivity is typically off by a factor of 1.6, either way, where the mark was 1.5. The worst three are off by 2.5 to 3, and the conductivity itself typically by 22%. Of 21 pairs of their samples that differ clearly, 15 are in the right order. A twelfth impurity gave no result. It's much worse for dopants that give free carriers. For five in Si, 3C-SiC and GaN, the measured added resistivity is typically four times r²SCAN's, and can be far more, probably because the carriers' own scattering is left out. So these values aren't those of a crystal with that many free carriers. The change in the force constants is cut off beyond the nearest atoms, in every method alike. Against r²SCAN's own forces for a frozen sound wave, on ten dopants, that put the bonds' part of the scattering off by about 10% in the middle of the acoustic band, and by a typical factor of 1.5 (2.7 at worst) at the lowest frequencies tested, either way. Against published calculations of 12 defects, r²SCAN's added resistivity is within 40% for nine. For three shallow dopants it's about two to four times smaller than theirs, which we haven't explained."}, "results": {"r²SCAN": {"mean_conductivity_at_300_K_without_free_carriers_W_per_m_K": {"pure": 477, "1e17 per cm³": 473, "1e18 per cm³": 444, "1e19 per cm³": 328, "1e20 per cm³": 155, "1e21 per cm³": 48.3}, "defects_per_cm3_that_lower_it_by": {"a tenth": 1.6e+18, "half": 3.2e+19}, "with_1e20_defects_per_cm3": {"fall_at_300_K_percent": 68, "added_thermal_resistivity_at_300_K_m_K_per_kW": 4.4, "conductivity_at_300_K_with_part_of_the_scattering_W_per_m_K": {"the change of mass alone": 232, "the change of the bonds alone": 191}, "other_conductivities_W_per_m_K": {"at 200 K": {"pure": 921, "with_defects": 211}, "at 400 K": {"pure": 317, "with_defects": 126}, "at 600 K": {"pure": 190, "with_defects": 93.5}, "with boundaries that limit free paths to 20 nm, at 300 K": {"pure": 37.9, "with_defects": 26.6}, "with boundaries that limit free paths to 100 nm, at 300 K": {"pure": 115, "with_defects": 50.7}, "with boundaries that limit free paths to 1000 nm, at 300 K": {"pure": 282, "with_defects": 75.6}}, "below_which_half_of_the_heat_is_carried_by_relaxation_times_at_300_K": {"frequency_THz": {"pure": 5.7}, "free_path_nm": {"pure": 470}}, "mean_scattering_rates_of_phonons_at_300_K_per_ns": {"2 THz": {"by_the_defects": 0.91, "by_their_mass_alone": 0.25, "by_their_bonds_alone": 0.44, "in_the_pure_crystal": 1.9}, "3 THz": {"by_the_defects": 13, "by_their_mass_alone": 1.6, "by_their_bonds_alone": 3.0, "in_the_pure_crystal": 9.2}, "4 THz": {"by_the_defects": 260, "by_their_mass_alone": 7.1, "by_their_bonds_alone": 17, "in_the_pure_crystal": 8.1}, "6 THz": {"by_the_defects": 130, "by_their_mass_alone": 110, "by_their_bonds_alone": 200, "in_the_pure_crystal": 25}, "8 THz": {"by_the_defects": 180, "by_their_mass_alone": 130, "by_their_bonds_alone": 160, "in_the_pure_crystal": 28}, "12 THz": {"by_the_defects": 140, "by_their_mass_alone": 53, "by_their_bonds_alone": 130, "in_the_pure_crystal": 100}}}, "lowest_resonance": {"frequency_THz": 3.9}, "the_guest's_neighbours": [{"to": "3 C", "distance_Å": 2.14, "stretching_constant_eV_per_Å2": 3.7}, {"to": "3 Si", "distance_Å": 2.19, "stretching_constant_eV_per_Å2": 8.6}, {"to": "1 Si", "distance_Å": 3.42, "stretching_constant_eV_per_Å2": -0.6}], "C's_neighbours_in_the_pure_crystal": [{"to": "4 Si", "distance_Å": 1.89, "stretching_constant_eV_per_Å2": 10.0}], "principal_stiffnesses_against_moving_that_atom_alone_eV_per_Å2": {"Cu": [9.2, 14.7, 14.7], "C in the pure crystal": [25.4, 25.4, 25.4]}}, "HSE06": {"mean_conductivity_at_300_K_without_free_carriers_W_per_m_K": {"pure": 517, "1e17 per cm³": 512, "1e18 per cm³": 478, "1e19 per cm³": 345, "1e20 per cm³": 157, "1e21 per cm³": 48.2}, "defects_per_cm3_that_lower_it_by": {"a tenth": 1.4e+18, "half": 2.8e+19}, "with_1e20_defects_per_cm3": {"fall_at_300_K_percent": 70, "added_thermal_resistivity_at_300_K_m_K_per_kW": 4.4, "conductivity_at_300_K_with_part_of_the_scattering_W_per_m_K": {"the change of mass alone": 243, "the change of the bonds alone": 192}, "other_conductivities_W_per_m_K": {"at 200 K": {"pure": 986, "with_defects": 212}, "at 400 K": {"pure": 344, "with_defects": 129}, "at 600 K": {"pure": 207, "with_defects": 96.9}, "with boundaries that limit free paths to 20 nm, at 300 K": {"pure": 39.1, "with_defects": 27.4}, "with boundaries that limit free paths to 100 nm, at 300 K": {"pure": 121, "with_defects": 52.4}, "with boundaries that limit free paths to 1000 nm, at 300 K": {"pure": 305, "with_defects": 77.8}}, "below_which_half_of_the_heat_is_carried_by_relaxation_times_at_300_K": {"frequency_THz": {"pure": 5.8}, "free_path_nm": {"pure": 510}}, "mean_scattering_rates_of_phonons_at_300_K_per_ns": {"2 THz": {"by_the_defects": 0.98, "by_their_mass_alone": 0.25, "by_their_bonds_alone": 0.49, "in_the_pure_crystal": 1.9}, "3 THz": {"by_the_defects": 15, "by_their_mass_alone": 1.6, "by_their_bonds_alone": 3.6, "in_the_pure_crystal": 8.5}, "4 THz": {"by_the_defects": 260, "by_their_mass_alone": 7.1, "by_their_bonds_alone": 23, "in_the_pure_crystal": 7.4}, "6 THz": {"by_the_defects": 130, "by_their_mass_alone": 110, "by_their_bonds_alone": 230, "in_the_pure_crystal": 22}, "8 THz": {"by_the_defects": 180, "by_their_mass_alone": 120, "by_their_bonds_alone": 150, "in_the_pure_crystal": 28}, "12 THz": {"by_the_defects": 140, "by_their_mass_alone": 51, "by_their_bonds_alone": 130, "in_the_pure_crystal": 91}}}, "lowest_resonance": {"frequency_THz": 3.8}, "the_guest's_neighbours": [{"to": "3 C", "distance_Å": 2.12, "stretching_constant_eV_per_Å2": 4.1}, {"to": "3 Si", "distance_Å": 2.19, "stretching_constant_eV_per_Å2": 8.6}, {"to": "1 Si", "distance_Å": 3.4, "stretching_constant_eV_per_Å2": -0.6}], "C's_neighbours_in_the_pure_crystal": [{"to": "4 Si", "distance_Å": 1.88, "stretching_constant_eV_per_Å2": 10.5}], "principal_stiffnesses_against_moving_that_atom_alone_eV_per_Å2": {"Cu": [9.4, 14.3, 14.3], "C in the pure crystal": [26.1, 26.1, 26.1]}}, "PBEsol": {"mean_conductivity_at_300_K_without_free_carriers_W_per_m_K": {"pure": 463, "1e17 per cm³": 458, "1e18 per cm³": 427, "1e19 per cm³": 309, "1e20 per cm³": 142, "1e21 per cm³": 44.5}, "defects_per_cm3_that_lower_it_by": {"a tenth": 1.4e+18, "half": 2.8e+19}, "with_1e20_defects_per_cm3": {"fall_at_300_K_percent": 69, "added_thermal_resistivity_at_300_K_m_K_per_kW": 4.9, "conductivity_at_300_K_with_part_of_the_scattering_W_per_m_K": {"the change of mass alone": 221, "the change of the bonds alone": 175}, "other_conductivities_W_per_m_K": {"at 200 K": {"pure": 892, "with_defects": 195}, "at 400 K": {"pure": 306, "with_defects": 115}, "at 600 K": {"pure": 182, "with_defects": 85.3}, "with boundaries that limit free paths to 20 nm, at 300 K": {"pure": 37.5, "with_defects": 26.1}, "with boundaries that limit free paths to 100 nm, at 300 K": {"pure": 113, "with_defects": 49.1}, "with boundaries that limit free paths to 1000 nm, at 300 K": {"pure": 279, "with_defects": 72.5}}, "below_which_half_of_the_heat_is_carried_by_relaxation_times_at_300_K": {"frequency_THz": {"pure": 5.5}, "free_path_nm": {"pure": 510}}, "mean_scattering_rates_of_phonons_at_300_K_per_ns": {"2 THz": {"by_the_defects": 1.1, "by_their_mass_alone": 0.29, "by_their_bonds_alone": 0.56, "in_the_pure_crystal": 2.6}, "3 THz": {"by_the_defects": 20, "by_their_mass_alone": 1.9, "by_their_bonds_alone": 4.1, "in_the_pure_crystal": 8.7}, "4 THz": {"by_the_defects": 220, "by_their_mass_alone": 9.0, "by_their_bonds_alone": 27, "in_the_pure_crystal": 7.2}, "6 THz": {"by_the_defects": 140, "by_their_mass_alone": 140, "by_their_bonds_alone": 230, "in_the_pure_crystal": 25}, "8 THz": {"by_the_defects": 170, "by_their_mass_alone": 95, "by_their_bonds_alone": 150, "in_the_pure_crystal": 32}, "12 THz": {"by_the_defects": 140, "by_their_mass_alone": 57, "by_their_bonds_alone": 130, "in_the_pure_crystal": 100}}}, "lowest_resonance": {"frequency_THz": 3.7}, "the_guest's_neighbours": [{"to": "3 C", "distance_Å": 2.12, "stretching_constant_eV_per_Å2": 4.0}, {"to": "3 Si", "distance_Å": 2.2, "stretching_constant_eV_per_Å2": 8.5}, {"to": "1 Si", "distance_Å": 3.44, "stretching_constant_eV_per_Å2": -0.5}], "C's_neighbours_in_the_pure_crystal": [{"to": "4 Si", "distance_Å": 1.89, "stretching_constant_eV_per_Å2": 10.1}], "principal_stiffnesses_against_moving_that_atom_alone_eV_per_Å2": {"Cu": [8.8, 14.2, 14.2], "C in the pure crystal": [24.3, 24.3, 24.3]}}}, "agreement": "At 300 K, 1e20 of these defects per cm³ lower the mean conductivity by 68% in r²SCAN, 70% in HSE06 and 69% in PBEsol. So the methods agree closely on the added resistivity, whose largest value is 1.12 times the smallest. Beside that of the C that it replaces, the guest's mean stiffness is 49% lower in r²SCAN, 51% lower in HSE06 and 49% lower in PBEsol. In r²SCAN the changes of mass and of the bonds scatter about equally; in HSE06 and PBEsol the change of the bonds alone scatters more than that of mass. The lowest resonance is at 3.9 THz in r²SCAN, 3.8 THz in HSE06 and 3.7 THz in PBEsol.", "structure": {"host": {"cell_in_Å": {"r²SCAN": {"a": 4.354}, "HSE06": {"a": 4.344}, "PBEsol": {"a": 4.358}}, "sites_in_r²SCAN": [["Si", "4a", 0.0, 0.0, 0.0], ["C", "4c", 0.25, 0.25, 0.25]], "starting_structure": "a measured one from the Crystallography Open Database"}, "the_guest's_place_in_r²SCAN_as_fractions_of_the_cell": [0.428, 0.428, 0.428], "nearby_atoms_in_r²SCAN_in_Å_from_the_guest_with_x_along_a_and_y_in_the_plane_of_a_and_b": [["Cu", 0.0, 0.0, 0.0], ["C", 1.41, 1.41, -0.77], ["C", 1.41, -0.77, 1.41], ["C", -0.77, 1.41, 1.41], ["Si", 0.45, 0.45, -2.1], ["Si", 0.44, -2.1, 0.45], ["Si", -2.1, 0.44, 0.45], ["Si", 2.57, 0.32, 0.32], ["Si", 0.32, 0.32, 2.57], ["Si", 0.32, 2.57, 0.32]]}, "notes": {"on all the methods": ["These values are for this defect alone, spread at random, with no clusters or precipitates. The higher concentrations may be far more than the crystal can dissolve.", "A charged defect comes with free carriers or with other defects that balance its charge, and their own scattering is left out, as is any heat that carriers conduct. For a shallow dopant, the free carriers can scatter more than the dopant does.", "The charge's pull on the ions is included only within the supercell. In 16 tests in r²SCAN, carrying it on to 11 Å by Coulomb's law typically raised the added resistivity by about 10% (from −4 to +21%), so it's probably a little low here, unless other charges screen that pull. The rates at the lowest frequencies typically rose by half, and at most nearly threefold, while some others fell. In 56 more tests it moved the lowest resonance by over 10% in about a tenth, and at most by a factor of two.", "In r²SCAN the guest has moved 1.3 Å off the site of the C that it replaces, so it isn't a plain substitution, and is more like an interstitial beside a vacancy.", "Spin–orbit coupling is left out.", "In r²SCAN, the added resistivity at 1e20 per cm³ changes by 7% without the finest mesh of wavevectors, by relaxation times, and by 0.66% if the second neighbours' own force constants come from the strain alone.", "In the small supercell, one k-point leaves a force of up to 0.15 eV/Å in r²SCAN on the structure that was relaxed with several. So the defect feels its periodic images strongly there, and the other methods' differences from r²SCAN are less sure.", "The pure crystal's own force constants and scattering rates were calculated once beforehand, in 93 core-hours, which the runs below leave out.", "VASP prints its BRMIX warning once in a charged cell's first, rough run, since that starts from neutral atoms' density. That one is harmless."]}, "run_times": ["r²SCAN relaxation in VASP, 2 runs (64 to 216 atoms): 528 to 1,382 s each on 32 vCPUs (AMD EPYC).", "r²SCAN relaxation in VASP (64 atoms): 172 s on 16 vCPUs (AMD EPYC).", "r²SCAN force constants in VASP (64 atoms): 1,169 s on 16 vCPUs (AMD EPYC).", "the change in the force constants, and the supercell's stability, 4 runs: 1 to 2 s each on 4 vCPUs (AMD EPYC).", "r²SCAN force constants in VASP, 4 runs (216 atoms): 1,120 to 1,569 s each on 32 vCPUs (AMD EPYC).", "the T-matrix, and the Boltzmann equation in phono3py, 3 runs: 296 to 534 s each on 16 vCPUs (AMD EPYC, Intel Xeon).", "the scattering's phase shifts, for any resonances, 3 runs: 73 to 84 s each on 16 vCPUs (Intel Xeon).", "HSE06 relaxation in VASP (64 atoms): 267 s on 16 vCPUs (AMD EPYC).", "HSE06 force constants in VASP (64 atoms): 966 s on 16 vCPUs (Intel Xeon).", "PBEsol relaxation in VASP (64 atoms): 64 s on 16 vCPUs (AMD EPYC).", "PBEsol force constants in VASP (64 atoms): 290 s on 16 vCPUs (AMD EPYC)."]}